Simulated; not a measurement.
{"formula": "RbBaDyBr6", "space_group": "P-31c", "property": "refractive index and optical absorption", "method": {"name": "r²SCAN+rVV10 by independent particles, moved to HSE06's gap, without excitons, local fields, phonons or spin–orbit coupling", "program": "our DFT code", "known_error": "We have no test with 4f electrons held in the core, and in our tests on 54 other crystals with direct gaps over 1.2 eV, it missed the refractive index measured below the gap by 3% on average."}, "notes": ["The 4f electrons of Dy are held in the core, so every transition from or to them is missing, and the real crystal can absorb light below these onsets.", "The onsets rest on HSE06's gap, which is too narrow in such halides, and leave out excitons, which lower a real edge and so take back part of that error. In our tests on five, that gap lay from 1.5 eV under the measured edge of absorption to 0.3 above it.", "The remaining notes are on the crystal's structure and ground state.", "Dy is calculated as trivalent, with its 4f electrons held in the core, so their moment and levels are left out. Its PAW file is pslibrary's, regenerated with an added f projector that was set by agreement with VASP.", "The gap in r²SCAN+rVV10 is usually too narrow, but the 4f levels that are left out, above all Pr's and Tb's, can really lie inside a wide gap, and make the real one narrower still."], "values": {"refractive_index_at_long_wavelengths": 1.72, "electronic_permittivity": 2.94, "refractive_index_at_589_nm": 1.75, "refractive_index_at_589_nm_by_polarisation": {"across c": 1.76, "along c": 1.73}, "birefringence_at_long_wavelengths": 0.023, "birefringence_at_589_nm": 0.025, "abbe_number": 32, "onset_of_direct_absorption_at_1_per_μm_eV": 5.82, "onset_above_band_gap_eV": 0.1, "onset_of_direct_absorption_at_10_per_μm_eV": 5.87, "direct_absorption_at_589_nm_per_μm": 0, "efficiency_of_an_ideal_solar_cell_0.5_μm_thick_by_direct_absorption_percent": 0.0}, "structure": {"cell": {"a": 7.943, "c": 13.219}, "sites": [["Rb", "2b", 0, 0, 0], ["Ba", "2c", "1/3", "2/3", 0.25], ["Dy", "2d", "2/3", "1/3", 0.25], ["Br", "12i", 0.0397, 0.3869, 0.6279]], "relaxed_in": "r²SCAN+rVV10", "starting_structure": "a calculated one from the Alexandria database"}, "ground_state": {"method": "r²SCAN+rVV10", "program": "our DFT code", "energy_above_hull_meV_per_atom": 65, "magnetic_order_without_4f_moments": "none"}, "notes_on_the_results": {"notes": ["Every transition is moved up by 0.73 eV, which makes the least direct gap 5.78 eV, as in HSE06. The band gap in HSE06 is 5.72 eV, and without phonons nothing is absorbed between the two.", "The transition across r²SCAN+rVV10's least direct gap, at M, is forbidden or nearly so: its Kane energy 2|p|²/m is under 0.01 eV. The first transition at that point whose mean Kane energy is 1 eV or more lies 0.32 eV higher. But absorption is strong just above that gap, so the transition across the least direct gap doesn't describe the edge.", "The polarisations' onsets lie close together: their spread, from where one reaches 1 per μm to where all do, is 0.01 eV.", "Up to 13 eV, the mean ε₂, smoothed by 0.1 eV, has peaks of 5.0 at 6.4 eV, 4.5 at 8.5 eV and 4.5 at 9.2 eV."]}, "run_times": {"this_property": ["Our DFT code, HSE06 single point with band energies (18 atoms, 12 k-points, bands at 2 k-points): 2.6 min on 16 vCPUs (Intel Xeon).", "Our DFT code, r²SCAN+rVV10 single point with independent-particle optics (18 atoms, 24 k-points, 212 bands, k·p interpolation between the k-points): 48 s on 4 vCPUs (AMD EPYC).", "Our DFT code, r²SCAN+rVV10 single point with independent-particle optics (18 atoms, 24 k-points, 1 k-point for the optics, 83 empty bands): 28 s on 4 vCPUs (AMD EPYC).", "Together these used 47 vCPU-minutes."]}}